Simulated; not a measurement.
{"formula": "Cu2FeGeSe4", "space_group": "I-42m", "property": "Bader charges", "method": {"name": "r²SCAN, with Bader's analysis of the density", "program": "our DFT code", "known_error": "In our tests on over 100 crystals, our DFT code's and VASP's mean charges of an element differed by 0.01 e in the median, and by about 0.3 e at most, in perchlorates, where our DFT code's match a calculation with all the electrons."}, "notes": ["A Bader charge is not an oxidation state: in a salt it's usually smaller, and in an alloy it also counts how the atoms share the space.", "Our own script averages the atoms' charges, and gives any maximum of the density on a bond between two like atoms of a non-metal or metalloid to those atoms.", "The remaining notes are on the crystal's structure and ground state.", "r²SCAN can choose the wrong magnetic order, or give one to a crystal that really has none."], "caution": "The crystal's structure or ground state is in some doubt; see the notes after the results.", "values": {"mean_charges_e": {"Cu": 0.43, "Fe": 0.93, "Ge": 0.94, "Se": -0.68}, "mean_basin_volumes_Å3": {"Cu": 15.0, "Fe": 14.6, "Ge": 16.8, "Se": 28.0}}, "structure": {"cell": {"a": 5.61, "c": 11.011}, "sites": [["Cu", "4d", 0, 0.5, 0.25], ["Fe", "2a", 0, 0, 0], ["Ge", "2b", 0, 0, 0.5], ["Se", "8i", 0.2519, 0.2519, 0.1279]], "relaxed_in": "r²SCAN", "starting_structure": "a calculated one from the Materials Project"}, "ground_state": {"method": "r²SCAN", "program": "our DFT code", "energy_above_hull_meV_per_atom": 13, "magnetic_order": "antiferromagnetic"}, "notes_on_the_results": {"notes": ["The remaining notes are on the crystal's structure and ground state.", "Without a U, the gap in r²SCAN of a compound with moments on an open d shell can be several times too narrow."]}, "run_times": {"this_property": ["Our DFT code, r²SCAN single point with Bader charges (16 atoms, 300 k-points, spin-polarised): 77 s on 16 vCPUs (AMD EPYC)."]}}